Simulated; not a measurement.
{"material": "amorphous SiO₂/largely crystalline HfO₂ with an oxide layer of 75% Sc and 25% La", "family": "dipole layers between amorphous silica and largely crystalline hafnia", "design": {"dopant": "La", "codopant": "Sc", "share": 75}, "added_cations_1e14_per_cm2": {"La": 1.81, "Sc": 5.44}, "method": "Learned potentials made this structure. NEP89 quenched the two films, and PET-MAD relaxed them, and then, with every mass set to 25 u, melted the middle of the stack at 5000 K, held it at 3200 K for 4.5 ps, cooled it to 1400 K in 9 ps and then to 100 K, and relaxed it. r²SCAN at 500 eV (PAW, Γ point, dipole correction) then relaxed it for up to 12 steps, towards 0.12 eV/Å. Atoms tagged 0 stayed where the potentials put them, and those tagged 2 moved as one body. The undoped stacks' and crystalline oxides' values were calculated beforehand in the DFT code, with the same PAW files. A threshold shift is the vacuum step of a blank, which is the same stack with a layer of HfO₂, less this stack's.", "check_against_measurements": "This method missed its check: for six elements, differences between mean shifts were 0.32 V off, where 0.25 was allowed and predicting no change gives 0.44. That supports a large change's direction, and not its size. The other quantities are unchecked. Measured with Sc alone, in other stacks: −0.05 V for a whole film of its oxide, with fixed charge taken out (Adachi et al., ECS Transactions 11(4), 157, 2007).", "limits": "There is no silicon channel, gate metal or fixed charge, and the layer was put at the interface by hand. The potentials have no explicit long-range electrostatics. PET-MAD's energies favour large dipoles more than r²SCAN's do, so it probably exaggerates differences between layers. The slab's free faces can set its gap. The melt's height is fixed by an assumed volume for each oxide, which the added thickness mostly repeats.", "note": "This is one small glass. Its step scatters from glass to glass by 0.6 to 1.2 V, depending on the layer, so only the mean of many is a prediction. A state's shares are as the DFT code divides it among the atoms, and another division would give other shares.", "zero_of_the_shifts": "The blank only adds HfO₂ to HfO₂, which should shift nothing, yet its vacuum step lies 0.26 ± 0.05 V from that of the stack with no layer, for an unknown cause. So the zero of these shifts is unsure by about that much, and those from the blank were mostly more negative than the measured ones.", "threshold_shift_of_all_cells_V": {"mean": -0.344, "standard_error": 0.061, "cells": 128, "mean_from_the_stack_with_no_layer": -0.079}, "r2SCAN": {"vacuum_step_hafnia_less_silica_eV": -0.182, "slab_gap_eV": 4.274, "highest_filled_state_shares": {"O": 0.95, "Si": 0.0, "Hf": 0.05, "Sc": 0.0, "La": 0.0}, "lowest_empty_state_shares": {"O": 0.51, "Si": 0.06, "Hf": 0.2, "Sc": 0.19, "La": 0.04}, "threshold_shift_V": -0.702, "largest_force_left_eV_per_angstrom": 0.101, "dopants": {"La": {"effective_coordination_number": 6.18, "oxygen_bond_angstrom": 2.438, "share_of_its_oxygens_on_Si": 0.36, "share_of_its_oxygens_on_Hf": 0.71}, "Sc": {"effective_coordination_number": 4.8, "oxygen_bond_angstrom": 2.073, "share_of_its_oxygens_on_Si": 0.38, "share_of_its_oxygens_on_Hf": 0.71}}, "Si_O_Si_bridges": 44, "oxygens_on_one_Si": 9, "O_O_bonds": 0}, "structure_from_the_learned_potentials": {"cell_angstrom": [10.5, 10.5, 29.0], "elements": "O Si O O O O Si O O O Si O O Si O O Si Si Si O O Si O O O Si Si O Si O O O Si O O Si Si O O Si O Si O Si O O O O Si Si O O Si O O Si O O Si O O O O O O O Si O O O Si O O O Hf O O O O O Hf O O Hf O O Hf O O O Hf O O O Hf O O O Hf O Hf O O O O O O O O O O O Hf O O Hf Hf Hf O O Hf O O Hf Hf Hf Hf Hf Hf Hf O O O Hf Hf Hf O O O O O O Hf O O O Sc O La Sc O O O O O O Sc O O O Sc La Sc Sc", "tags": "01001000101100110111010010110011010010011000100000010010000101110110111111221222111211221221211221211122211212222211212222212122211111112111121211111111111111111111", "positions_angstrom": [[7.891, 5.193, 6.531], [9.351, 1.459, 10.91], [6.822, 0.282, 8.261], [1.609, 0.13, 8.211], [1.959, 1.629, 10.462], [0.536, 1.276, 6.09], [8.693, 3.921, 7.195], [8.406, 7.182, 8.232], [2.964, 9.684, 11.858], [0.491, 7.145, 8.125], [8.246, 3.798, 10.207], [7.908, 2.098, 10.002], [2.058, 3.404, 5.581], [9.74, 7.282, 9.171], [10.17, 6.044, 10.239], [7.071, 8.781, 9.962], [4.563, 2.6, 8.47], [1.118, 5.697, 10.991], [4.123, 1.525, 16.32], [6.917, 4.425, 10.788], [5.439, 8.671, 7.964], [8.266, 9.008, 11.009], [3.94, 5.146, 5.442], [1.858, 6.798, 5.852], [2.242, 6.41, 10.106], [4.308, 0.776, 6.141], [5.426, 5.022, 11.2], [0.989, 6.042, 12.572], [6.03, 9.64, 9.115], [7.02, 7.79, 6.058], [5.814, 6.292, 12.078], [5.012, 10.298, 10.193], [7.302, 1.797, 8.527], [9.596, 8.545, 10.172], [4.41, 7.724, 5.696], [0.564, 7.515, 6.528], [6.371, 7.612, 12.862], [9.622, 7.086, 5.9], [4.414, 2.258, 5.392], [2.895, 2.993, 11.137], [8.46, 0.087, 11.368], [1.221, 1.483, 9.014], [6.127, 2.892, 8.567], [3.434, 6.524, 6.178], [0.108, 3.625, 15.537], [3.928, 3.719, 7.515], [5.436, 10.142, 5.784], [4.317, 1.161, 7.733], [8.194, 6.815, 6.652], [3.628, 3.622, 5.926], [8.135, 2.38, 7.243], [5.274, 1.823, 15.19], [0.884, 2.815, 6.51], [3.536, 6.479, 7.788], [10.153, 1.306, 9.483], [1.424, 10.497, 6.589], [8.848, 4.271, 8.756], [2.868, 0.084, 5.853], [5.616, 8.594, 6.347], [9.323, 3.273, 11.299], [0.703, 9.109, 6.271], [6.345, 7.2, 14.404], [1.636, 4.108, 11.007], [4.154, 7.965, 10.128], [10.112, 3.799, 6.422], [3.982, 2.765, 9.934], [3.675, 6.607, 9.403], [1.507, 2.741, 8.026], [4.761, 5.473, 9.792], [5.354, 8.8, 12.399], [4.316, 9.178, 11.207], [4.289, 4.077, 11.943], [8.212, 9.27, 14.838], [6.398, 3.639, 19.513], [10.282, 0.753, 22.078], [8.535, 10.137, 21.791], [10.357, 1.152, 19.928], [6.783, 9.815, 23.603], [8.534, 7.413, 21.599], [8.53, 2.164, 21.592], [9.091, 8.344, 16.276], [0.734, 8.409, 17.718], [6.748, 0.989, 19.927], [5.032, 8.668, 23.18], [10.258, 6.298, 19.83], [7.87, 8.082, 12.282], [1.531, 8.669, 23.184], [1.531, 4.891, 21.794], [2.806, 2.132, 15.599], [5.032, 10.138, 21.789], [8.531, 3.414, 23.178], [8.516, 9.238, 18.152], [8.532, 4.888, 21.792], [1.654, 0.529, 17.837], [8.776, 7.687, 19.536], [3.283, 2.122, 23.548], [3.286, 7.373, 23.556], [10.28, 10.076, 16.085], [6.782, 6.002, 22.083], [6.862, 6.639, 19.818], [10.294, 10.223, 18.405], [2.41, 8.246, 15.246], [5.03, 4.89, 21.792], [6.779, 7.374, 23.551], [6.781, 2.122, 23.546], [3.295, 8.36, 18.59], [10.195, 6.974, 15.35], [5.028, 7.415, 21.596], [5.082, 5.795, 17.898], [5.03, 2.164, 21.592], [10.278, 2.121, 23.551], [1.531, 10.139, 21.791], [3.281, 0.753, 22.077], [1.528, 7.417, 21.602], [10.397, 8.877, 19.969], [8.267, 2.211, 19.043], [8.533, 8.667, 23.182], [9.52, 0.114, 14.171], [3.28, 9.815, 23.604], [1.528, 2.166, 21.594], [5.03, 3.414, 23.178], [10.284, 9.814, 23.607], [10.279, 7.372, 23.56], [0.818, 1.906, 16.34], [10.281, 6.004, 22.086], [1.844, 2.038, 19.489], [1.53, 3.417, 23.18], [6.784, 0.751, 22.076], [3.28, 6.005, 22.084], [1.523, 7.368, 19.411], [3.39, 0.864, 19.956], [1.479, 3.246, 17.878], [7.172, 4.626, 16.396], [5.08, 2.12, 19.503], [7.037, 5.127, 18.356], [7.083, 2.717, 15.527], [6.781, 4.563, 23.606], [9.666, 1.595, 17.607], [8.803, 4.098, 18.721], [3.326, 3.441, 19.743], [7.123, 2.06, 17.418], [10.281, 4.562, 23.608], [2.541, 9.201, 16.922], [3.28, 4.563, 23.608], [0.383, 9.358, 13.24], [2.685, 2.38, 12.681], [4.782, 7.21, 19.417], [10.35, 1.296, 12.189], [10.335, 5.158, 17.223], [1.674, 0.428, 12.565], [3.24, 6.189, 20.0], [1.806, 5.959, 17.953], [4.054, 10.463, 16.639], [6.122, 3.984, 14.171], [0.776, 1.275, 14.402], [4.351, 2.48, 17.621], [1.031, 7.618, 13.999], [3.841, 4.821, 15.226], [8.478, 6.735, 17.684], [8.514, 1.874, 14.433], [4.182, 3.339, 14.052], [0.287, 3.433, 13.32], [3.258, 4.594, 18.127], [5.656, 5.586, 15.332]]}, "structure_after_r2SCAN": {"cell_angstrom": [10.5, 10.5, 29.0], "elements": "O Si O O O O Si O O O Si O O Si O O Si Si Si O O Si O O O Si Si O Si O O O Si O O Si Si O O Si O Si O Si O O O O Si Si O O Si O O Si O O Si O O O O O O O Si O O O Si O O O Hf O O O O O Hf O O Hf O O Hf O O O Hf O O O Hf O O O Hf O Hf O O O O O O O O O O O Hf O O Hf Hf Hf O O Hf O O Hf Hf Hf Hf Hf Hf Hf O O O Hf Hf Hf O O O O O O Hf O O O Sc O La Sc O O O O O O Sc O O O Sc La Sc Sc", "tags": "01001000101100110111010010110011010010011000100000010010000101110110111111221222111211221221211221211122211212222211212222212122211111112111121211111111111111111111", "positions_angstrom": [[7.891, 5.193, 6.531], [9.387, 1.491, 10.896], [6.822, 0.282, 8.261], [1.609, 0.13, 8.211], [2.008, 1.66, 10.429], [0.536, 1.276, 6.09], [8.693, 3.921, 7.195], [8.406, 7.182, 8.232], [3.016, 9.622, 11.863], [0.491, 7.145, 8.125], [8.243, 3.8, 10.195], [7.901, 2.107, 10.0], [2.058, 3.404, 5.581], [9.74, 7.282, 9.171], [10.197, 6.057, 10.228], [7.101, 8.814, 9.958], [4.563, 2.6, 8.47], [1.176, 5.753, 10.93], [4.756, 1.383, 15.989], [6.962, 4.48, 10.801], [5.439, 8.671, 7.964], [8.318, 9.051, 10.984], [3.94, 5.146, 5.442], [1.858, 6.798, 5.852], [2.281, 6.506, 10.068], [4.308, 0.776, 6.141], [5.494, 5.118, 11.206], [1.091, 6.095, 12.502], [6.03, 9.64, 9.115], [7.02, 7.79, 6.058], [5.879, 6.38, 12.097], [5.031, 10.327, 10.188], [7.302, 1.797, 8.527], [9.628, 8.575, 10.127], [4.41, 7.724, 5.696], [0.564, 7.515, 6.528], [6.48, 7.694, 12.862], [9.622, 7.086, 5.9], [4.414, 2.258, 5.392], [2.956, 3.073, 11.108], [8.51, 0.125, 11.342], [1.221, 1.483, 9.014], [6.127, 2.892, 8.567], [3.434, 6.524, 6.178], [0.814, 3.832, 15.324], [3.928, 3.719, 7.515], [5.436, 10.142, 5.784], [4.317, 1.161, 7.733], [8.194, 6.815, 6.652], [3.628, 3.622, 5.926], [8.135, 2.38, 7.243], [5.822, 1.821, 14.832], [0.884, 2.815, 6.51], [3.536, 6.479, 7.788], [10.157, 1.323, 9.454], [1.424, 10.497, 6.589], [8.848, 4.271, 8.756], [2.868, 0.084, 5.853], [5.616, 8.594, 6.347], [9.348, 3.278, 11.248], [0.703, 9.109, 6.271], [6.548, 7.329, 14.416], [1.701, 4.167, 10.912], [4.252, 7.985, 10.131], [10.112, 3.799, 6.422], [4.045, 2.795, 9.948], [3.731, 6.65, 9.391], [1.507, 2.741, 8.026], [4.822, 5.526, 9.787], [5.459, 8.874, 12.396], [4.39, 9.193, 11.219], [4.359, 4.185, 11.941], [8.327, 9.542, 14.68], [7.138, 3.698, 19.263], [11.012, 0.849, 21.778], [9.265, 10.233, 21.492], [11.05, 1.242, 19.581], [7.513, 9.911, 23.303], [9.263, 7.51, 21.3], [9.26, 2.26, 21.292], [9.218, 8.448, 16.019], [1.458, 8.47, 17.491], [7.482, 1.066, 19.633], [5.761, 8.764, 22.881], [10.979, 6.385, 19.513], [7.965, 8.099, 12.241], [2.261, 8.765, 22.884], [2.261, 4.987, 21.494], [3.4, 1.983, 15.301], [5.761, 10.234, 21.489], [9.261, 3.511, 22.878], [9.09, 9.304, 17.962], [9.262, 4.985, 21.492], [2.291, 0.537, 17.428], [9.472, 7.758, 19.29], [4.013, 2.218, 23.248], [4.016, 7.47, 23.256], [10.566, 9.922, 15.85], [7.512, 6.098, 21.783], [7.559, 6.655, 19.585], [10.94, 10.232, 18.066], [2.788, 8.28, 14.934], [5.759, 4.986, 21.493], [7.508, 7.47, 23.251], [7.511, 2.219, 23.246], [4.025, 8.416, 18.275], [10.435, 7.146, 15.119], [5.758, 7.511, 21.296], [5.788, 5.898, 17.574], [5.759, 2.26, 21.292], [11.008, 2.217, 23.251], [2.261, 10.235, 21.491], [4.011, 0.849, 21.777], [2.258, 7.513, 21.302], [11.071, 8.973, 19.693], [9.001, 2.287, 18.774], [9.263, 8.763, 22.882], [9.784, 0.244, 14.096], [4.01, 9.911, 23.304], [2.258, 2.262, 21.294], [5.76, 3.511, 22.878], [11.013, 9.91, 23.307], [11.009, 7.468, 23.26], [1.46, 2.092, 16.132], [11.011, 6.101, 21.786], [2.592, 2.118, 19.206], [2.26, 3.513, 22.88], [7.513, 0.848, 21.776], [4.01, 6.101, 21.785], [2.26, 7.468, 19.148], [4.104, 0.926, 19.65], [2.15, 3.344, 17.623], [7.751, 4.754, 16.1], [5.812, 2.195, 19.177], [7.737, 5.185, 18.102], [7.497, 2.863, 15.327], [7.511, 4.659, 23.306], [10.307, 1.614, 17.252], [9.519, 4.166, 18.35], [4.086, 3.499, 19.35], [7.746, 2.18, 17.167], [11.011, 4.658, 23.308], [3.18, 9.192, 16.612], [4.009, 4.659, 23.308], [0.509, 9.486, 13.066], [2.795, 2.466, 12.622], [5.49, 7.291, 19.143], [10.451, 1.337, 12.115], [11.006, 5.439, 16.949], [1.824, 0.534, 12.451], [3.956, 6.309, 19.732], [2.533, 6.074, 17.666], [4.771, 10.317, 16.223], [6.349, 4.15, 14.056], [1.08, 1.335, 14.29], [5.008, 2.304, 17.296], [1.275, 7.787, 13.798], [4.251, 4.685, 15.531], [9.032, 6.806, 17.464], [8.96, 2.18, 14.217], [4.486, 3.385, 14.018], [0.367, 3.518, 13.207], [3.895, 4.643, 17.645], [6.034, 5.664, 15.368]]}, "run_times": ["melt and quench of 2 cells with the learned potential PET-MAD, 64 runs (164 atoms): 1,986 to 5,424 s each on 4 vCPUs (AMD EPYC, Intel Xeon).", "r²SCAN relaxation, 128 runs (164 atoms): 110 to 802 s each on 16 vCPUs (AMD EPYC, Intel Xeon).", "HSE06 single point, 4 runs (164 atoms): 373 to 626 s each on 16 vCPUs (AMD EPYC, Intel Xeon)."]}